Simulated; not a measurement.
{"formula": "Sc3InO", "space_group": "Imma", "property": "relaxed structure and formation energy", "method": {"name": "r²SCAN", "program": "dft", "known_error": "On compounds other than oxides and halides in our tests, it missed measured formation enthalpies by 0.06 eV per atom and volumes by 1.6% on average. Its competing phases and elements may have used any of our builds. Put on one zero, their energies agreed within 0.13 meV per atom in nine of ten, but about one magnetic run in fifty ended in another state."}, "notes": ["A learned potential took the relaxation's first steps, and DFT finished it. No distortion of lower symmetry was looked for, except any that an order of spins or orbitals brings, so the crystal may be unstable against one.", "The hull is built from a list of measured and predicted phases of these elements, in the same method. Most of those were relaxed by a learned potential and then loosely by DFT, which in a few left the potential's cell as it was.", "In our tests the cohesive energies of 22 transition metals missed by 0.4 eV per atom on average, and a compound carries its elements' errors in proportion.", "The states at the Fermi level are averaged over about 0.1 eV.", "A label such as Sc1 counts that element's sites, in the structure's order.", "The formation energy is relative to hcp Sc (ferromagnetic in r²SCAN, unlike the real metal; the moments lower that metal by about 40 meV per Sc atom), tetragonal In and O₂ molecules."], "caution": "Some of these results are doubtful; see the notes after them.", "values": {"formation_energy_eV_per_atom": -1.548, "energy_above_hull_meV_per_atom": 63, "cohesive_energy_eV_per_atom": 5.01, "band_gap_eV": 0.0, "states_at_fermi_level_per_eV_per_atom": 0.46, "unenhanced_sommerfeld_coefficient_mJ_per_K2_per_mol_of_atoms": 1.09, "density_g_per_cm3": 4.92, "volume_Å3_per_atom": 17.92, "magnetic_order": "none", "dimensions_of_bonding": 3, "is_polar": false, "nearest_neighbours_Å": {"Sc–O": 2.19, "Sc–In": 3.04}, "neighbours": {"Sc1": "3 O (2 at 2.21 and 1 at 2.25 Å), 10 Sc at 3.00 to 3.31 Å and 2 In at 3.25 Å", "Sc2": "2 O at 2.19 Å (175° apart), 2 In at 3.04 Å and 10 Sc at 3.10 to 3.43 Å", "Sc3": "1 O at 2.28 Å, 6 Sc (2 at 3.10, 2 at 3.17 and 2 at 3.31 Å) and 6 In (4 at 3.11 and 2 at 3.24 Å)", "In": "10 Sc at 3.04 to 3.25 Å and 2 In at 3.30 Å [cuboctahedron]", "O": "6 Sc at 2.19 to 2.28 Å [OSc₆ octahedron, angles 85 to 95°]"}, "lowest_mixture_of_other_formulas": [{"formula": "Sc9In3O2", "space_group": "P-3m1", "share_of_atoms": 0.56, "formation_energy_eV_per_atom": -1.251, "structure_is_from": "Alexandria"}, {"formula": "Sc2In", "space_group": "P6_3/mmc", "share_of_atoms": 0.24, "formation_energy_eV_per_atom": -0.477, "structure_is_from": "the Materials Project"}, {"formula": "Sc2O3", "space_group": "Ia-3", "share_of_atoms": 0.2, "formation_energy_eV_per_atom": -3.857, "structure_is_from": "the Materials Project"}], "energy_above_that_mixture_meV_per_atom": 38}, "structure": {"cell": {"a": 4.383, "b": 4.397, "c": 18.599}, "sites": [["Sc", "4e", 0, 0.25, 0.055], ["Sc", "4e", 0, 0.25, 0.5706], ["Sc", "4e", 0, 0.25, 0.8117], ["In", "4e", 0, 0.25, 0.3163], ["O", "4e", 0, 0.25, 0.9341]], "relaxed_in": "r²SCAN", "before_relaxation": {"source": "a calculated one from the Alexandria database", "space_group": "Imma", "cell": {"a": 4.404, "b": 4.436, "c": 18.651}, "sites": [["Sc", "4e", 0, 0.25, 0.0552], ["Sc", "4e", 0, 0.25, 0.57], ["Sc", "4e", 0, 0.25, 0.8117], ["In", "4e", 0, 0.25, 0.3163], ["O", "4e", 0, 0.25, 0.9342]]}}, "notes_on_the_results": {"notes": ["Through its 3 O, Sc1 shares edges with 2 Sc, and corners with 11 Sc (Sc–O–Sc 90 to 180°). Through its 2 O, Sc2 shares corners with 10 Sc (Sc–O–Sc 88 to 175°). Through its 1 O, Sc3 shares corners with 5 Sc (Sc–O–Sc 88 to 180°). That count leaves out In.", "The crystal lies 63 meV per atom above another structure of this formula, one from OQMD in space group Pm-3m. That structure has a formation energy of −1.612 eV per atom and 17.4 Å³ per atom, and is listed with 5 atoms in its primitive cell. On its own mesh of k-points, that structure's gap is zero in r²SCAN.", "No lower state came from starting with parallel or opposed spins."]}, "run_times": {"relaxation_and_ground_state": ["The learned potential PET-MAD, first guess at the structure, which DFT may not use (10 atoms): 9 s on 4 vCPUs (Intel Xeon).", "r²SCAN single point, 9 runs (10 atoms): from 10 s (240 k-points, light settings) to 29 s (240 k-points, spin-polarised, light settings) on 4 vCPUs (AMD EPYC), summing to 2.8 min.", "r²SCAN single point, 4 runs (20 atoms, spin-polarised, light settings): from 19 s to 41 s (both of those: 120 k-points) on 16 vCPUs (AMD EPYC), summing to 2.2 min.", "r²SCAN relaxation (10 atoms, 200 k-points, 6 steps): 10 s on 16 vCPUs (AMD EPYC).", "r²SCAN single point with band energies (10 atoms, 243 k-points, bands at 220 k-points): 11 s on 16 vCPUs (AMD EPYC).", "Together these used 52 vCPU-minutes."]}}